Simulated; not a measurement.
{"formula": "BaCaGa", "space_group": "P4/nmm", "property": "plasma frequency and Fermi velocity", "method": {"name": "r²SCAN", "program": "The DFT code and BoltzTraP2 26.3.1", "known_error": "In our tests on 28 metals, its plasma frequencies missed the measured ones by 13% in the median and were mostly too high, most of all in the magnets Fe and FeSn, at 1.7 and 2.6 times the measured."}, "notes": ["BoltzTraP2 interpolated the bands from 105 irreducible k-points. The sums over the Fermi surface are at 300 K, without spin–orbit coupling. The plasma frequency is Drude's, unscreened. All electrons are taken to have one mean free path λ, which isn't calculated. Correlations that make electrons heavier are left out.", "These are the figures of the magnetic order that is given, and can change much with that order."], "caution": "The crystal's structure or ground state is in some doubt; see the notes after the results.", "structure": {"origin_choice": 2, "cell": {"a": 5.141, "c": 8.324}, "sites": [["Ba", "2c", 0.25, 0.25, 0.3666], ["Ca", "2a", 0.75, 0.25, 0], ["Ga", "2c", 0.25, 0.25, 0.7782]], "relaxed_in": "r²SCAN", "starting_structure": "a calculated one from the Alexandria database"}, "values": {"plasma_frequency_eV": 1.86, "rms_fermi_velocity_1e5_m_per_s": 2.09, "resistivity_times_mean_free_path_1e-16_ohm_m2": 33.1, "lowest_plasma_frequency_eV": 1.59, "highest_plasma_frequency_eV": 1.98, "resistivity_times_mean_free_path_along_best_axis_1e-16_ohm_m2": 30.3, "resistivity_times_mean_free_path_along_worst_axis_1e-16_ohm_m2": 40.5, "spin_polarisation_of_current_percent": -76}, "ground_state": {"method": "r²SCAN", "program": "dft", "energy_above_hull_meV_per_atom": 31, "magnetic_order": "ferromagnetic"}, "notes_on_the_results": {"notes": ["The plasma frequency is 1.98 eV in the ab plane and 1.59 along c, with a root mean square of 1.86.", "The resistivity times λ is 30.3 × 10⁻¹⁶ Ω m² in the ab plane and 40.5 along c, with a harmonic mean of 33.1.", "The mean plasma frequency is 0.64 eV for the majority spin and 1.75 eV for the minority spin, which add in squares. In these sums the two spins have 0.12 and 0.99 states per eV and atom, with root-mean-square velocities of 2.19 and 2.08 × 10⁵ m/s. With one relaxation time, the current's spin polarisation is 76%, in favour of the minority spin.", "The remaining notes are on the crystal's structure and ground state.", "DFT often gives a metal weak moments that the real one lacks, so this one's may not be real."]}, "run_times": {"this_property": ["r²SCAN single point with band energies, 3 runs (6 atoms, 392 k-points, spin-polarised): from 13 s (bands at 320 k-points) to 24 s (bands at 105 k-points) on 16 vCPUs, summing to 52 s.", "BoltzTraP2, band interpolation and Boltzmann transport, 2 runs (6 atoms, 10 bands): 3 s (105 irreducible k-points) and 4 s (50 irreducible k-points) on 4 vCPUs (AMD EPYC).", "Together these used 14 vCPU-minutes."]}}